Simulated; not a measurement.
{"formula": "C5H5Cs", "space_group": "Pnma", "property": "spin–orbit splittings at the band edges", "method": {"name": "r²SCAN with spin–orbit coupling", "program": "dft", "known_error": "In our tests on 11 semiconductors with no atom heavier than tellurium, r²SCAN's split-off energies were typically 5% under the measured ones (in Carrier and Wei, arXiv:cond-mat/0403409), while its gaps are usually too narrow, and its spin splittings have had only one test against measurement (Sakano et al., arXiv:1205.3005)."}, "notes": ["The bands, and so the gap, were made self-consistent with spin–orbit coupling, with no atom moved.", "The crystal has an inversion, which with time reversal keeps every level twofold, so no band's spins are split.", "Coordinates of k are in the reciprocal axes of the conventional cell.", "The remaining notes are on the crystal's structure and ground state.", "The gap in r²SCAN+rVV10 is typically 20 to 30% too narrow, by our tests."], "structure": {"cell": {"a": 11.371, "b": 8.57, "c": 5.498}, "sites": [["Cs", "4c", 0.138, 0.25, 0.0188], ["C", "4c", 0.4265, 0.25, 0.0635], ["C", "8d", 0.1026, 0.6165, 0.7011], ["C", "8d", 0.1498, 0.6675, 0.9252], ["H", "4c", 0.4588, 0.25, 0.8786], ["H", "8d", 0.0904, 0.4975, 0.6394], ["H", "8d", 0.1796, 0.5954, 0.075]], "relaxed_in": "r²SCAN+rVV10", "starting_structure": "a measured one from the Crystallography Open Database"}, "values": {"r²SCAN_gap_without_the_coupling_eV": 4.36, "r²SCAN_gap_with_the_coupling_eV": 4.36, "valence_top_at": "near k = (0.5, 0.33, 0.5)", "conduction_bottom_at": "Γ", "valence_spin_splitting_meV": 0, "valence_spin_splitting_coefficient_α_eV_Å": 0, "conduction_spin_splitting_meV": 0, "conduction_spin_splitting_coefficient_α_eV_Å": 0}, "ground_state": {"method": "r²SCAN+rVV10", "program": "dft", "energy_above_hull_meV_per_atom": 49, "magnetic_order": "none"}, "notes_on_the_results": {"notes": ["Without the coupling, neither edge is a threefold level that lies clear of the other bands, so no split-off energy is given.", "The remaining notes are on the crystal's structure and ground state.", "Its volume ends 7% smaller than in the measured structure from which it began. The calculation leaves out thermal and zero-point expansion."]}, "run_times": {"this_property": ["r²SCAN single point (44 atoms, 24 k-points): 18 s on 4 vCPUs (AMD EPYC).", "r²SCAN single point (44 atoms, 90 k-points): 9 s on 16 vCPUs (AMD EPYC).", "r²SCAN single point with band energies, 3 runs (44 atoms, 24 k-points): from 11 s (bands at 43 k-points) to 17 s (bands at 20 k-points) on 16 vCPUs (AMD EPYC), summing to 39 s.", "r²SCAN+SOC single point with band energies (44 atoms, 24 k-points, with a search for the band edges over many further k-points): 23 s on 16 vCPUs (AMD EPYC).", "Together these used 20 vCPU-minutes."]}}